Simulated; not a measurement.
{"material": "amorphous Sn₄₆In₂₇Hf₁₆Ga₁₁ oxide", "nominal_atomic_percent": {"Ga": 3.91, "Hf": 5.69, "In": 9.61, "O": 64.41, "Sn": 16.37}, "how_its_cells_were_made": "The learned potential PET-MAD-S 1.6 cooled 6 melts of about 103 atoms (starting temperature 3500 to 4000 K) at 78 to 88 K/ps, with its pressure corrected to DFT's, to 45% of their starting temperature, and then to 300 K in a few ps. VASP, in r²SCAN+rVV10 without spin, then relaxed each glass's atoms and volume at 0 K. Springs kept the hot anions from pairing. So fast a quench leaves more disorder than a real glass has, and the composition may really crystallise or unmix.", "cell": "Number 5 of 6. One cell's values scatter about the glass's.", "atoms_in_the_cell": {"Ga": 4, "Hf": 6, "In": 10, "O": 67, "Sn": 17}, "structure": {"method": "A learned potential's quench, last relaxed in r²SCAN+rVV10 by our DFT code.", "cubic_cell_side_angstrom": 10.935, "positions_angstrom": {"Ga": [[9.65, 2.96, 2.27], [6.76, 8.51, 2.97], [0.67, 6.67, 7.16], [8.61, 5.86, 7.05]], "Hf": [[4.51, 2.73, 4.57], [6.21, 0.74, 9.53], [8.63, 2.68, 5.4], [5.19, 7.52, 7.91], [6.03, 3.11, 1.76], [1.65, 8.08, 3.96]], "In": [[9.46, 8.47, 4.74], [3.87, 0.1, 2.44], [1.07, 4.61, 4.16], [0.61, 9.65, 7.13], [0.74, 4.56, 9.47], [4.61, 7.77, 4.86], [0.58, 0.93, 3.91], [7.68, 0.58, 3.03], [4.05, 3.02, 10.17], [8.4, 3.02, 8.93]], "O": [[1.67, 1.2, 10.39], [0.46, 6.14, 10.89], [8.89, 6.45, 5.36], [2.05, 5.91, 8.54], [3.32, 7.1, 0.49], [6.34, 6.99, 4.08], [1.47, 0.71, 2.01], [10.46, 2.95, 9.03], [10.36, 8.41, 1.05], [7.5, 3.88, 4.32], [5.84, 7.49, 1.52], [5.78, 7.08, 9.81], [1.04, 0.67, 5.93], [10.6, 3.31, 5.61], [7.62, 9.78, 1.84], [7.95, 2.31, 1.8], [6.53, 9.76, 10.35], [5.06, 3.9, 6.12], [9.18, 1.63, 7.1], [10.66, 2.79, 0.69], [3.72, 2.17, 1.35], [1.55, 9.36, 10.61], [4.09, 10.3, 0.48], [8.09, 4.05, 7.0], [9.47, 1.56, 3.74], [5.48, 8.88, 6.49], [5.21, 9.6, 3.64], [2.76, 3.5, 5.13], [3.03, 1.05, 4.14], [0.58, 2.88, 3.09], [10.0, 10.83, 0.72], [7.67, 9.6, 4.44], [3.29, 6.81, 3.57], [5.61, 1.53, 3.05], [7.15, 4.93, 1.86], [1.84, 3.25, 7.79], [4.08, 6.51, 6.68], [5.98, 2.2, 10.89], [2.15, 4.61, 2.27], [10.9, 0.39, 8.45], [4.8, 4.14, 3.16], [0.86, 8.07, 8.38], [2.48, 10.48, 7.73], [8.67, 7.41, 2.92], [4.27, 1.03, 9.19], [4.98, 4.72, 0.56], [7.28, 4.64, 9.61], [9.64, 4.82, 2.63], [2.23, 3.82, 10.67], [10.2, 5.74, 7.93], [0.42, 8.01, 5.72], [0.09, 9.67, 3.6], [6.5, 2.37, 8.27], [4.83, 0.89, 6.0], [9.14, 9.19, 9.25], [4.33, 4.42, 8.58], [9.56, 9.77, 6.45], [7.27, 1.24, 5.11], [8.49, 1.05, 9.74], [2.87, 9.1, 5.32], [2.37, 9.19, 2.46], [8.45, 7.0, 0.26], [1.59, 5.68, 5.89], [0.5, 6.66, 3.17], [3.81, 8.64, 9.22], [6.92, 10.7, 7.72], [6.77, 6.28, 7.43]], "Sn": [[8.88, 10.73, 8.04], [2.86, 10.65, 9.72], [6.39, 10.52, 5.76], [7.86, 5.69, 3.68], [1.87, 7.42, 10.0], [8.58, 9.14, 0.18], [4.92, 8.52, 0.07], [6.75, 5.91, 0.17], [10.59, 1.23, 10.32], [0.71, 9.85, 1.5], [1.79, 2.75, 1.38], [3.07, 0.05, 5.9], [3.08, 4.65, 6.88], [0.29, 2.17, 7.18], [6.14, 4.29, 7.75], [10.12, 6.52, 1.57], [3.79, 5.65, 1.97]]}}, "density": {"method": "The volume that VASP's r²SCAN+rVV10 gave after the learned potential's quench.", "known_error": "It was 4% from the measured density (root mean square) in 45 oxide glasses and dense films.", "g_per_cm3": 7.1}, "thermal_conductivity": {"method": "Calculated by the harmonic theory of Allen and Feldman, in r²SCAN+rVV10 without spin, by our plane-wave PAW DFT code. That relaxed the cell's atoms again at its volume, to 0.003 eV/Å, and found its force constants by perturbation theory, at 500 eV and Γ. They were interpolated to 4×4×4 wavevectors, with the long-ranged forces of the Born charges. A mode's diffusivity sums its couplings to the others by the heat flux, and we gave that sum's delta function a Gaussian's standard deviation of 1 meV, which is four spacings of the lower half of the modes. The modes have Bose–Einstein statistics, and the structure is frozen at every temperature. Anharmonicity, the long free paths of sound waves, any electrons' heat and a film's interfaces are left out.", "known_error": "It usually reads low, and it failed its check on films. For about 55 bulk oxide glasses at room temperature, it gave a median 0.8 of the measured value, and 0.65 to 1.1 for eight in ten. About a quarter of those were measured as diffusivities, which we multiplied by our own heat capacities. For 19 oxide and nitride films the median was 0.8 too, but that range was 0.5 to 1.6, and it predicted the changes between one laboratory's films no better than assuming none. In–Zn and In–Ga–Zn oxides read 0.45 to 0.75, and no oxide of Hf or Zr could be checked. Other temperatures are nearly unchecked, and the cold values can be much lower still, as Si₃N₄'s was at 100 K.", "at_300_k_w_per_m_k": 0.854, "along_x_y_and_z_at_300_k_w_per_m_k": [0.869, 0.832, 0.862], "by_temperature_w_per_m_k": {"100 K": 0.443, "150 K": 0.603, "200 K": 0.717, "250 K": 0.797, "300 K": 0.854, "400 K": 0.925, "500 K": 0.963, "600 K": 0.986}}, "dielectric_response": {"method": "Perturbation theory in r²SCAN+rVV10 by our DFT code, on a shifted 2×2×2 mesh, with the ions' part from the harmonic modes at Γ. One soft mode can dominate that part in a cell.", "known_error": "These weren't themselves checked against measurements. In 356 oxide cells both constants were a median 2% above those of a method in VASP, whose static constant erred by about 25% against measured oxides. That one was 1.6 to 1.8 times too high for five of nine films with much La or Zr, and only 0.4 to 0.6 of the four highest measured constants, those of Nb₂O₅, SrTa₂O₆, LaLuO₃ and a bismuth borate.", "electronic_dielectric_constant": 4.26, "static_dielectric_constant": 16.2, "mean_born_charges_e": {"Ga": 3.08, "Hf": 4.93, "In": 3.41, "O": -2.19, "Sn": 4.17}}, "run_times": ["r²SCAN+rVV10 relaxation, perturbation theory with a field and Allen–Feldman sums in our DFT code (104 atoms): 727 s on 16 vCPUs (AMD EPYC)."]}